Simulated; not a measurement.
{"formula": "MgZr5Ir6", "space_group": "Immm", "property": "relaxed structure and formation energy", "method": {"name": "r²SCAN", "program": "our DFT code", "known_error": "On alloys and other crystals with few anions or none in our tests, it missed measured formation enthalpies by 0.05 eV per atom and volumes by 1.5% on average. Its competing phases and elements may have used any of our builds. Put on one zero, their energies agreed within 0.13 meV per atom in nine of ten, but about one magnetic run in fifty ended in another state."}, "notes": ["The values with spin–orbit coupling rest on a further run, with no atom moved. All the others leave it out. In our tests on six compounds, our DFT code and VASP differed by 0.01 eV per atom on average in the coupling's effect on the formation energy.", "The hull is built from a list of measured and predicted phases of these elements, in the same method. Most of those were relaxed by a learned potential and then loosely by DFT, which in a few left the potential's cell as it was.", "In our tests the cohesive energies of 22 transition metals missed by 0.4 eV per atom on average, and a compound carries its elements' errors in proportion.", "The states at the Fermi level are averaged over about 0.1 eV.", "A label such as Zr1 counts that element's sites, in the structure's order.", "The formation energy is relative to hcp Mg, ω-Zr (lower in r²SCAN than its usual form) and fcc Ir.", "Our list of phases has no other structure of this formula, so none was compared."], "values": {"formation_energy_eV_per_atom": -0.855, "energy_above_hull_meV_per_atom": 72, "cohesive_energy_eV_per_atom": 6.93, "band_gap_eV": 0.0, "states_at_fermi_level_per_eV_per_atom": 0.62, "unenhanced_sommerfeld_coefficient_mJ_per_K2_per_mol_of_atoms": 1.46, "density_g_per_cm3": 13.1, "volume_Å3_per_atom": 17.26, "magnetic_order": "none", "formation_energy_with_spin_orbit_eV_per_atom": -0.841, "band_gap_with_spin_orbit_eV": 0.0, "states_at_fermi_level_with_spin_orbit_per_eV_per_atom": 0.62, "dimensions_of_bonding": 3, "is_polar": false, "nearest_neighbours_Å": {"Zr–Ir": 2.77, "Mg–Ir": 2.8}, "neighbours": {"Mg": "8 Ir (4 at 2.80 and 4 at 2.82 Å) and 4 Zr at 3.08 Å [cuboctahedron]", "Zr1": "8 Ir (4 at 2.86 and 4 at 2.87 Å) and 4 Zr at 3.08 Å [cuboctahedron]", "Zr2": "8 Ir (2 at 2.82, 2 at 2.84 and 4 at 2.86 Å) and 6 Zr (2 at 3.08, 2 at 3.18 and 2 at 3.56 Å)", "Zr3": "8 Ir (2 at 2.77, 4 at 2.81 and 2 at 2.88 Å), 2 Mg at 3.08 Å and 4 Zr (2 at 3.18 and 2 at 3.56 Å)", "Ir1": "6 Zr (2 at 2.77, 2 at 2.82 and 2 at 2.86 Å), 2 Mg at 2.80 Å and 4 Ir at 3.12 Å", "Ir2": "7 Zr at 2.81 to 2.88 Å, 1 Mg at 2.82 Å and 4 Ir (2 at 3.09 and 2 at 3.12 Å)"}, "lowest_mixture_of_other_formulas": [{"formula": "ZrIr", "space_group": "Cmcm", "share_of_atoms": 0.667, "formation_energy_eV_per_atom": -0.972, "structure_is_from": "the Materials Project"}, {"formula": "MgZrIr2", "space_group": "Fm-3m", "share_of_atoms": 0.333, "formation_energy_eV_per_atom": -0.839, "structure_is_from": "the Materials Project"}], "energy_above_that_mixture_meV_per_atom": 72}, "structure": {"cell": {"a": 4.401, "b": 7.13, "c": 13.203}, "sites": [["Mg", "2a", 0, 0, 0], ["Zr", "2d", 0.5, 0, 0.5], ["Zr", "4i", 0, 0, 0.3372], ["Zr", "4j", 0.5, 0, 0.1634], ["Ir", "4h", 0, 0.2569, 0.5], ["Ir", "8l", 0, 0.2445, 0.1678]], "relaxed_in": "r²SCAN", "before_relaxation": {"source": "a calculated one from the Alexandria database", "space_group": "Immm", "cell": {"a": 4.444, "b": 7.152, "c": 13.289}, "sites": [["Mg", "2a", 0, 0, 0], ["Zr", "2d", 0.5, 0, 0.5], ["Zr", "4i", 0, 0, 0.3371], ["Zr", "4j", 0.5, 0, 0.1646], ["Ir", "4h", 0, 0.2581, 0.5], ["Ir", "8l", 0, 0.2431, 0.1672]]}}, "notes_on_the_results": {"notes": ["DFT reaches this structure both by itself and after a learned potential has taken the relaxation's first steps. No distortion of lower symmetry was looked for, except any that an order of spins or orbitals brings, so the crystal may be unstable against one.", "No lower state came from starting with parallel or opposed spins."]}, "run_times": {"relaxation_and_ground_state": ["The learned potential PET-MAD, first guess at the structure, which DFT may not use (12 atoms): 14 s on 4 vCPUs (Intel Xeon).", "Our DFT code, r²SCAN single point, 9 runs (12 atoms): from 11 s (48 k-points, spin-polarised) to 21 s (160 k-points, spin-polarised, light settings) on 4 vCPUs, summing to 2.5 min.", "Our DFT code, r²SCAN single point, 5 runs: from 10 s (12 atoms, 480 k-points) to 42 s (24 atoms, 120 k-points, spin-polarised, light settings) on 16 vCPUs, summing to 2.1 min.", "Our DFT code, r²SCAN relaxation, 2 runs (12 atoms): 18 s (192 k-points, 9 steps) and 24 s (480 k-points, 6 steps) on 16 vCPUs (AMD EPYC).", "Our DFT code, r²SCAN relaxation (12 atoms, 64 k-points, 6 steps): 18 s on 4 vCPUs (AMD EPYC).", "Our DFT code, r²SCAN single point with band energies (12 atoms, 243 k-points, bands at 194 k-points): 19 s on 16 vCPUs (AMD EPYC).", "Our DFT code, r²SCAN single point with density of states (12 atoms, 135 k-points, 1,080-point k-mesh for the density of states): 14 s on 16 vCPUs (AMD EPYC).", "Our DFT code, r²SCAN+SOC single point with density of states (12 atoms, 135 k-points, 1,080-point k-mesh for the density of states): 53 s on 16 vCPUs (Intel Xeon).", "Together these used 80 vCPU-minutes."]}}